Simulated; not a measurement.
{"formula": "NaAgPuS3", "space_group": "P2_1/m", "property": "orbital make-up of the electronic states", "method": {"name": "r²SCAN, with Löwdin's projections of the states", "program": "our DFT code", "known_error": "In our tests on 61 crystals, our DFT code and VASP agreed within 0.05 eV on a centre and 1 point on a share nine times in ten, but another choice of orbitals often changes a share by 10 to 60% of itself, and typically moves a centre by 0.1 eV, or by 0.3 for an early metal's d and 0.7 for a metal's p."}, "notes": ["Our DFT code projects the states on free atoms' orbitals, made orthogonal by Löwdin's method, and our own script averages over energy, so counts and shares are approximate.", "A shell's centre is the mean energy of the middle 80% of its filled states, over all its element's atoms, and its marks are the means around their 10% and 90% points. Its count includes its share of the bonds, so a formally empty shell has one too.", "Energies are from the valence-band top, and states are counted down to −12 eV, or −17 for Pu 6d and S 3p. A shell may have gaps between its marks, so its centre is a mean and needn't be a level. Weight in a distant band can pull a mark far out, and the centre too.", "In reality the 5f states of Pu are much changed by spin–orbit coupling and by correlation, which are left out, so their figures are only a rough guide.", "The shares of the highest filled and the lowest empty state are means over any states that are degenerate with them. Those within 0.3 eV can differ, since a flatter band nearby can outweigh that state.", "The rest of the states lies in shells that aren't named, such as most elements' outer s, or in no orbital, as between the atoms. Most metals' empty p shells aren't projected on, so their neighbours' counts and shares take in part of that weight.", "The d shell of Pu is wide enough to take in part of the neighbours' states, so its weight in the filled states can be too high.", "The remaining notes are on the crystal's structure and ground state.", "A partly filled 5f shell has several states in r²SCAN, and a calculation can end in one that is up to 0.1 eV per atom above the lowest, with another gap and another ranking of the magnetic orders.", "r²SCAN puts the filled 5f levels of plutonium too high and the empty ones too low, so the real gap may be much wider than r²SCAN's.", "r²SCAN can choose the wrong magnetic order, or give one to a crystal that really has none."], "caution": "The crystal's structure or ground state is in some doubt; see the notes after the results.", "structure": {"cell": {"a": 7.122, "b": 4.09, "c": 9.969, "beta": 101.52}, "sites": [["Na", "2e", 0.1305, 0.25, 0.1666], ["Ag", "2e", 0.8514, 0.25, 0.4414], ["Pu", "2e", 0.3703, 0.25, 0.8237], ["S", "2e", 0.0147, 0.25, 0.6895], ["S", "2e", 0.5147, 0.25, 0.3125], ["S", "2e", 0.721, 0.25, 0.0093]], "relaxed_in": "r²SCAN", "starting_structure": "a calculated one from the Alexandria database"}, "values": {"filled_shells": {"Ag 4d": {"electrons_per_atom": 9.8, "centre_eV": -3.34, "lower_mark_eV": -4.4, "upper_mark_eV": -1.3}, "Pu 6d": {"electrons_per_atom": 2.4, "centre_eV": null, "lower_mark_eV": null, "upper_mark_eV": -1.5}, "Pu 5f": {"electrons_per_atom": 5.1, "centre_eV": -1.41, "lower_mark_eV": -2.5, "upper_mark_eV": -0.5}, "S 3p": {"electrons_per_atom": 4.7, "centre_eV": -2.32, "lower_mark_eV": -4.1, "upper_mark_eV": -0.7}}, "shares_within_0.3_eV_of_the_valence_band_top_percent": {"S 3p": 49, "Pu 5f": 32, "Ag 4d": 15, "Pu 6d": 2, "the rest": 3}, "shares_within_0.3_eV_of_the_conduction_band_bottom_percent": {"Pu 5f": 84, "S 3p": 10, "Pu 6d": 2, "Ag 4d": 1, "the rest": 2}, "shares_of_the_highest_filled_state_percent": {"S 3p": 50, "Pu 5f": 28, "Ag 4d": 17, "Pu 6d": 1, "the rest": 3}, "shares_of_the_lowest_empty_state_percent": {"Pu 5f": 90, "S 3p": 5, "Pu 6d": 3, "the rest": 2}, "other_spins_edge_below_the_valence_band_top_eV": 0.28, "other_spins_edge_above_the_conduction_band_bottom_eV": 1.34, "top_and_bottom_have_opposite_spins": false}, "ground_state": {"method": "r²SCAN", "program": "our DFT code", "energy_above_hull_meV_per_atom": 21, "magnetic_order": "ferromagnetic", "kind_of_order_is_decided_in_this_method": false}, "notes_on_the_results": {"notes": ["Part of Pu 6d lies far down, among the s bands, which pull its lower mark down to −12.2 eV, and can pull its centre too, which comes out at −4.59 eV, so neither is given as a value.", "The remaining notes are on the crystal's structure and ground state.", "The ground state's moments on plutonium are the spins alone, without the orbital moments that spin–orbit coupling brings. The real moments on plutonium, and their order, may be quite different, or they may vanish.", "The magnetic order is undecided, since the lowest states are too close to rank with confidence.", "The gap depends on the order: in r²SCAN and on the same k-points, another state, with opposed spins and no net moment, has a gap that is 0.07 eV wider."]}, "run_times": {"this_property": ["Our DFT code, r²SCAN single point with density of states (12 atoms, 105 k-points, 672-point k-mesh for the density of states, spin-polarised): 2.6 min on 16 vCPUs (Intel Xeon)."]}}